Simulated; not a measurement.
{"formula": "Sr2YPt4Ga3", "space_group": "P-4m2", "property": "orbital make-up of the electronic states", "method": {"name": "r²SCAN, with Löwdin's projections of the states", "program": "our DFT code", "known_error": "In our tests on 61 crystals, our DFT code and VASP agreed within 0.05 eV on a centre and 1 point on a share nine times in ten, but another choice of orbitals often changes a share by 10 to 60% of itself, and typically moves a centre by 0.1 eV, or by 0.3 for an early metal's d and 0.7 for a metal's p."}, "notes": ["Our DFT code projects the states on free atoms' orbitals, made orthogonal by Löwdin's method, and our own script averages over energy, so counts and shares are approximate.", "A shell's centre is the mean energy of the middle 80% of its filled states, over all its element's atoms, and its marks are the means around their 10% and 90% points. Its count includes its share of the bonds, so a formally empty shell has one too.", "Energies are from the Fermi level, and states are counted down to −12 eV, or −17 for Y 4d, Ga 4s and Ga 4p. A shell may have gaps between its marks, so its centre is a mean and needn't be a level. Weight in a distant band can pull a mark far out, and the centre too.", "Densities of states are of both spins, and are converged to about 5%, except beside narrow peaks and in dips. Those at the Fermi level are averaged over about 0.1 eV, so beside a steep edge they take in its tail.", "The rest of the states lies in shells that aren't named, such as most elements' outer s, or in no orbital, as between the atoms. Most metals' empty p shells aren't projected on, so their neighbours' counts and shares take in part of that weight.", "The empty d shell of Sr is projected on for the shares, and not for the counts.", "The d shells of Sr and Y are wide enough to take in part of the neighbours' states, so their weight in the filled states and at the Fermi level can be too high.", "These states are calculated without spin–orbit coupling, which would split Pt 5d."], "values": {"filled_shells": {"Y 4d": {"electrons_per_atom": 2.1, "centre_eV": -2.85, "lower_mark_eV": -5.7, "upper_mark_eV": -0.3}, "Pt 5d": {"electrons_per_atom": 9.1, "centre_eV": -3.46, "lower_mark_eV": -4.8, "upper_mark_eV": -2.3}, "Ga 4s": {"electrons_per_atom": 1.3, "centre_eV": -6.74, "lower_mark_eV": -8.5, "upper_mark_eV": -1.7}, "Ga 4p": {"electrons_per_atom": 2.4, "centre_eV": -3.09, "lower_mark_eV": -5.4, "upper_mark_eV": -0.4}}, "states_at_the_fermi_level_per_eV_per_atom": 0.55, "mean_states_per_eV_per_atom_in_ranges_from_the_fermi_level": {"−1.5 to 0 eV": 0.36, "−0.3 to 0 eV": 0.53, "0 to 0.3 eV": 0.55, "0 to 1.5 eV": 0.54}, "shares_at_the_fermi_level_percent": {"Ga 4p": 29, "Pt 5d": 26, "Sr 4d": 16, "Y 4d": 12, "Ga 4s": 3, "the rest": 14}, "states_at_the_fermi_level_per_eV_per_atom_of_its_element": {"Sr 4d": 0.44, "Y 4d": 0.68, "Pt 5d": 0.36, "Ga 4s": 0.049, "Ga 4p": 0.52}}, "structure": {"cell": {"a": 4.371, "c": 11.115}, "sites": [["Sr", "2g", 0, 0.5, 0.2723], ["Y", "1a", 0, 0, 0], ["Pt", "1c", 0.5, 0.5, 0.5], ["Pt", "1d", 0, 0, 0.5], ["Pt", "2g", 0, 0.5, 0.8455], ["Ga", "1b", 0.5, 0.5, 0], ["Ga", "2g", 0, 0.5, 0.6168]], "relaxed_in": "r²SCAN", "starting_structure": "a calculated one from the Alexandria database"}, "ground_state": {"method": "r²SCAN", "program": "our DFT code", "energy_above_hull_meV_per_atom": 55, "magnetic_order": "none"}, "notes_on_the_results": {"notes": ["Within 1.5 eV of the Fermi level the density of states, per eV and atom and averaged over about 0.1 eV, is highest (0.70) at +1.20 eV. Within 1.5 eV of the Fermi level it is lowest (0.17) at −1.10 eV."]}, "run_times": {"this_property": ["Our DFT code, r²SCAN single point with density of states, 2 runs (10 atoms, 256 k-points, 1,350-point k-mesh for the density of states): 29 to 36 s each on 16 vCPUs (AMD EPYC).", "Of these, the runs added for the analysis of the shells (methods run: r²SCAN) used 7.7 vCPU-minutes.", "Of these, the runs added for the analysis of the Fermi level (methods run: r²SCAN) used 9.6 vCPU-minutes.", "A calculation may also rest on runs that weren't added for it."]}}